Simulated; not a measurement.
{"formula": "RbMgP", "space_group": "P4/nmm", "property": "refractive index and optical absorption", "method": {"name": "r²SCAN+rVV10 by independent particles, moved to HSE06's gap, without excitons, local fields, phonons or spin–orbit coupling", "program": "dft", "known_error": "In our tests on 54 crystals with direct gaps over 1.2 eV, it missed the refractive index measured below the gap by 3% on average, while Abbe numbers were about a quarter too high, and absorption near the edge was often only half the measured."}, "notes": ["The onsets share the error of HSE06's gap. In our tests on 150 semiconductors to which it gave 1 to 4 eV, HSE06 missed the measured gap by 0.3 eV on average, and was up to about 1 eV too narrow in ionic ones.", "The remaining notes are on the crystal's structure and ground state.", "The gap in r²SCAN+rVV10 is typically 20 to 30% too narrow, by our tests."], "structure": {"origin_choice": 2, "cell": {"a": 4.48, "c": 7.855}, "sites": [["Rb", "2c", 0.25, 0.25, 0.3616], ["Mg", "2a", 0.75, 0.25, 0], ["P", "2c", 0.25, 0.25, 0.824]], "relaxed_in": "r²SCAN+rVV10", "starting_structure": "a calculated one, made by putting other elements into a structure from the Materials Project or the Crystallography Open Database and relaxing it with the learned potential PET-OMat"}, "values": {"refractive_index_at_long_wavelengths": 2.42, "electronic_permittivity": 5.84, "refractive_index_at_589_nm": 2.66, "refractive_index_at_589_nm_by_polarisation": {"across c": 2.68, "along c": 2.62}, "birefringence_at_long_wavelengths": 0.035, "birefringence_at_589_nm": 0.065, "abbe_number": null, "onset_of_direct_absorption_at_1_per_μm_eV": 2.51, "onset_above_band_gap_eV": 0.12, "onset_of_direct_absorption_at_10_per_μm_eV": 3.26, "direct_absorption_at_589_nm_per_μm": 0, "efficiency_of_an_ideal_solar_cell_0.5_μm_thick_by_direct_absorption_percent": 11.4}, "ground_state": {"method": "r²SCAN+rVV10", "program": "dft", "energy_above_hull_meV_per_atom": 0, "magnetic_order": "none"}, "notes_on_the_results": {"notes": ["Every transition is moved up by 0.27 eV, which makes the least direct gap 2.47 eV, as in HSE06. The band gap in HSE06 is 2.39 eV, and without phonons nothing is absorbed between the two.", "The transition across r²SCAN+rVV10's least direct gap, at Γ, is allowed: its Kane energy 2|p|²/m is 2.72 eV, as a mean over polarisations (4.1 across c and 0.00 along c). Several states lie at each end, and the Kane energy is summed over those at one end.", "Some polarisation reaches 1 per μm at 2.49 eV, and at 2.92 eV all of them do, a spread of 0.43 eV. By axis, it is first reached at 2.49 eV across c and 2.92 eV along c.", "Up to 9 eV, the mean ε₂, smoothed by 0.1 eV, has peaks of 11 at 4.2 eV and 13 at 5.0 eV.", "The mean index rises by 0.2811 from 656 to 486 nm, for an Abbe number of 5.9, which doesn't count, since the crystal absorbs at or near those wavelengths.", "Sunlight (AM1.5G) offers 7.6 mA/cm² above the band gap of 2.39 eV, of which a film 500 nm thick on a mirror, with no reflection at its front, absorbs 5.9 by direct transitions. With only the radiative loss of a perfect absorber with that gap, a film's efficiency would be 11.4%."]}, "run_times": {"this_property": ["HSE06 single point with band energies (6 atoms, 75 k-points, bands at 3 k-points): 10 s on 16 vCPUs (AMD EPYC).", "r²SCAN+rVV10 single point with independent-particle optics (6 atoms, 100 k-points, 50-point k-mesh for the optics, 54 bands, k·p interpolation between the k-points): 22 s on 4 vCPUs (AMD EPYC).", "r²SCAN+rVV10 single point with independent-particle optics (6 atoms, 100 k-points, 1 k-point for the optics, 12 empty bands): 8 s on 4 vCPUs (AMD EPYC).", "Together these used 4.7 vCPU-minutes."]}}